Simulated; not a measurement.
{"formula": "SrNb2O6", "space_group": "Pbam", "property": "large polarons", "method": {"name": "r²SCAN, by Fröhlich's model and Feynman's solution of it, from the band masses, the Born charges and the vibrations at Γ", "program": "dft", "known_error": "In our tests on six simple semiconductors and halides, the electrons' coupling lay within 20% of the value that follows from measurements in five (listed by Devreese, arXiv:cond-mat/0004497) and was half of it in CuCl (whose measured phonon we took from memory), and holes, edges of d or f bands and compounds of Pb, Bi or Po weren't tested."}, "notes": ["Masses are in electron masses, at the polar phonons' energy from each band edge, and α is the Fröhlich coupling. The model leaves out short-range forces, which can trap a carrier whatever its α.", "Here k is in the reciprocal vectors of the cell that is given.", "The remaining notes are on the crystal's structure and ground state.", "In a wide-gap oxide of Ti, V, Nb, Ta, Mo or W, the gap in r²SCAN is typically 0 to 15% below the measured edge of absorption, by our tests."], "values": {"electron_frohlich_coupling": 2.7, "electron_polaron_binding_meV": 200, "electron_polaron_mass_m_e": 1.6, "hole_frohlich_coupling": null, "hole_polaron_binding_meV": null, "hole_polaron_mass_m_e": null, "mean_longitudinal_polar_phonon_meV": 74}, "structure": {"cell": {"a": 5.862, "b": 10.669, "c": 3.847}, "sites": [["Sr", "2a", 0, 0, 0], ["Nb", "4h", 0.0452, 0.3519, 0.5], ["O", "4g", 0.1023, 0.3606, 0], ["O", "4h", 0.1031, 0.8024, 0.5], ["O", "4h", 0.2102, 0.54, 0.5]], "relaxed_in": "r²SCAN", "starting_structure": "a guess, made by putting other elements into another crystal's structure, and relaxing or resizing it with learned potentials"}, "ground_state": {"method": "r²SCAN", "program": "dft", "energy_above_hull_meV_per_atom": 22, "magnetic_order": "none"}, "notes_on_the_results": {"notes": ["ε∞ is 4.71 and ε₀ is 49.3, and 1/ε∞ − 1/ε₀, as a mean over directions, is 0.190. The longitudinal polar modes that screen most lie between 35 and 108 meV. One mean stands for them only roughly.", "Electrons, at Γ: the conductivity mass is 0.83, and α uses ⟨√m⟩² = 0.96. Summed over the polar modes, α is 2.70, and with a mean phonon of 71 meV the length √(ħ/2mω) is 7.5 Å. The polaron is bound by 200 meV, and its mass is 1.6. With the band's anisotropy, the coupling adds to the polaron's mass, to first order, as α = 3.21 would in a round band. By direction and band, the masses run from about 0.37 to 2.2 or more, so one mass stands for them only roughly.", "Holes, at the zone-boundary point k = (0, 0, 0.5): the conductivity mass is 2.5, and α uses ⟨√m⟩² = 2.6. Summed over the polar modes, α is 4.44, and with a mean phonon of 71 meV the length √(ħ/2mω) is 4.5 Å. The polaron is bound by 337 meV, and its mass is 10. With the band's anisotropy, the coupling adds to the polaron's mass, to first order, as α = 5.57 would in a round band. By direction and band, the masses run from about 1.1 to 14 or more, so one mass stands for them only roughly. The polaron's mass is unsure, since at so strong a coupling it rises steeply with any error in α, and the carrier may trap itself. Many carriers would lie further from the edge than the band was followed, so the conductivity mass and the polaron's mass are rough. None of these numbers for the holes counts as a value, since in some directions their band turns back short of the energy at which its mass is fitted, so that the fitted masses jump from one direction to the next, and since in r²SCAN another valley, or a flat stretch of the band, lies within 0.05 eV of their edge, and the model leaves that out.", "Each band within 0.12 eV of an edge is calculated out to 0.4 Å⁻¹ from it, and interpolated smoothly between the calculated directions. The conductivity mass is from the carriers' mean squared speed in those bands, by Boltzmann's weights. Their kT is set to two fifths of the phonons' energy, so that a parabolic band's current would be carried at that energy.", "For the coupling and the range of masses, a band is taken as a parabola in each direction, which understates α and the polaron's mass where it flattens further out. Where it doesn't reach the phonons' energy, the parabola is fitted where it comes nearest to that, and is rough. In the coupling, a split-off band counts by its Boltzmann factor at 300 K, or is left out if it's over 0.04 eV away and flat in some direction. A polaron's mass is the conductivity mass times the factor that Feynman's whole solution gives for the ellipsoid that best fits its band.", "The remaining notes are on the crystal's structure and ground state.", "The crystal lies 22 meV per atom above another structure of this formula, a measured one (COD 1530911) in space group P2_1/c."]}, "run_times": {"this_property": ["r²SCAN DFPT Γ-point phonons, permittivity and Born charges with their ground state (18 atoms, 40 k-points, further k-points of its own for the field's response): 64 s on 16 vCPUs (AMD EPYC).", "r²SCAN DFPT Γ-point phonons with their ground state (18 atoms, 168 k-points): 49 s on 16 vCPUs (AMD EPYC).", "r²SCAN single point with band energies, 2 runs (18 atoms, 40 k-points, bands at 56 k-points): 7 to 8 s each on 16 vCPUs (AMD EPYC).", "Together these used 34 vCPU-minutes."]}}